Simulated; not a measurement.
{"material": "amorphous Ge₂₆S₇₄", "family": "infrared chalcogenide glasses", "design": {"base": "S", "second": "Ge", "second_percent": 26, "third": null, "third_percent": 0, "fourth": null, "fourth_percent": 0}, "nominal_atomic_percent": {"Ge": 26.0, "S": 74.0}, "method": "One cell of this glass, which learned potentials quenched from the melt and DFT then relaxed. One cell's values scatter about the glass's. The melts were cooled under a load, which was chosen to bring six trial glasses near their measured densities. So fast a quench leaves more disorder than a real glass has, and the composition may really crystallise or unmix. VASP then calculated the cells in r²SCAN+rVV10 at one k-point, without spin. A cell counts as relaxed if no force is over 0.15 eV/Å. A learned potential proposes how the ions follow a strain or a field, and directions in which it slides are pinned. That can leave one cell's modulus a fifth too high. The moduli are Voigt's averages, an upper bound. Neighbours are counted within 0.4 Å of the sum of their covalent radii but not across four-membered rings, and their means are over the atoms. The mean bond length averages each kind of bond's median. The formation energy is from the elements' crystals and molecules, whose runs had their own cutoff and k-meshes, with no correction. The electrons' responses are plain r²SCAN's. The spectrum is of independent electrons on a finer mesh, with the empty bands raised by HSE06's shift. Tauc's line is fitted where α is 100,000 to 400,000 per cm. The index is at 1550 nm, from that spectrum alone. The index leaves out the defects' absorption, below the Tauc gap or under 0.25 eV in r²SCAN. A nearly gapless cell's index can be a fifth from the others'.", "check_against_measurements": {"summary": "Against measurements on chalcogenide films and glasses, this method's mean error, and its root-mean-square error in a change, were: density 3% low and 4% (32 cases, and 1 with no value); Young's modulus 14% low and 20% (32 cases); index 7% high and 11% (18 cases); dielectric constant κ 4% high and 24% (8 cases, and 2 with no value); Tauc gap 22% low and 29% (27 cases). Over amorphous materials of all sorts, they were 1% high and 2% for 50 bond lengths, and 1% high and 13% for 53 coordination numbers. Between like materials the Tauc gap did no better than predicting no change. There were too few cases to judge dielectric constant κ. No formation energy or thermal conductivity was compared.", "properties": {"density": {"bar": "met", "least_change_taken_as_resolved": "10%"}, "Young's modulus": {"bar": "missed, with an error in a change of 20%, against a bar of 13% and 44% for predicting no change", "least_change_taken_as_resolved": "22%"}, "refractive index": {"bar": "missed, with an error in a change of 11%, against a bar of 3.5% and 22% for predicting no change", "least_change_taken_as_resolved": "13%"}, "mean bond length": {"bar": "missed, with an error in a change of 2.7% among films, against a bar of 2% and 22% for predicting no change", "least_change_taken_as_resolved": "4%"}, "mean coordination number": {"bar": "missed, with an error in a change of 13% (15% among films), against a bar of 10% and 69% for predicting no change", "least_change_taken_as_resolved": "17%"}}, "failed": {"Tauc gap, between like materials": "an error in a change of 29%, against a bar of 9% and 24% for predicting no change"}}, "atoms_in_the_cell": {"Ge": 26, "S": 74}, "density_g_per_cm3": 2.455, "youngs_modulus_gpa": 10.036, "mean_coordination": 2.52, "mean_bond_length_angstrom": 2.206, "formation_energy_ev_per_atom": -0.214, "static_dielectric_constant": 5.419, "refractive_index": 2.009, "tauc_gap_ev": 2.284, "bulk_modulus_gpa": 7.644, "shear_modulus_gpa": 3.917, "electronic_dielectric_constant": 4.082, "hse06_gap_between_levels_at_gamma_ev": 2.925, "failures": [], "structure_from_the_learned_potential": {"cubic_cell_side_angstrom": 14.209, "positions_angstrom": {"Ge": [[6.97, 7.346, 1.785], [13.472, 7.358, 0.904], [13.663, 3.154, 6.7], [11.964, 4.379, 13.854], [10.664, 1.967, 8.063], [4.903, 11.949, 10.887], [2.701, 13.457, 1.722], [6.526, 12.973, 13.157], [9.105, 10.121, 9.46], [13.94, 14.124, 10.696], [2.837, 2.807, 5.798], [13.12, 14.015, 7.199], [1.215, 7.615, 12.926], [9.816, 7.907, 6.948], [2.99, 8.979, 10.403], [0.867, 7.913, 7.758], [6.105, 0.147, 1.962], [13.247, 2.08, 12.59], [5.019, 1.182, 7.887], [6.958, 9.686, 6.702], [3.554, 2.513, 2.519], [12.727, 6.306, 7.003], [6.027, 5.905, 13.156], [14.018, 11.967, 2.653], [7.801, 2.092, 7.817], [8.451, 8.607, 3.933]], "S": [[11.073, 13.977, 8.014], [2.33, 9.463, 12.474], [0.357, 9.82, 3.038], [3.43, 13.041, 9.579], [8.086, 13.592, 2.748], [0.983, 1.103, 12.136], [1.51, 13.073, 3.573], [6.332, 3.26, 11.529], [5.899, 3.256, 7.933], [13.475, 4.276, 12.217], [1.714, 12.236, 0.114], [12.061, 12.603, 3.545], [10.725, 9.642, 8.018], [1.469, 7.0, 0.841], [11.993, 11.476, 5.261], [7.434, 11.101, 8.362], [4.972, 9.894, 10.005], [13.101, 4.84, 5.363], [12.21, 5.625, 1.487], [7.875, 10.542, 4.867], [5.11, 8.249, 0.934], [12.861, 8.783, 2.537], [7.312, 5.452, 0.709], [8.744, 8.72, 1.742], [3.93, 4.712, 2.162], [12.428, 3.217, 8.574], [11.281, 10.894, 11.803], [9.963, 4.706, 12.843], [4.306, 3.545, 11.62], [4.713, 12.625, 2.203], [12.221, 2.251, 0.352], [9.853, 11.841, 10.71], [13.298, 1.302, 5.534], [9.092, 2.23, 9.63], [14.045, 6.218, 8.797], [12.932, 10.793, 10.561], [3.644, 0.774, 6.218], [9.376, 2.566, 6.316], [3.274, 5.449, 3.957], [5.591, 1.871, 3.232], [0.121, 12.023, 11.383], [6.799, 7.091, 3.974], [4.365, 4.455, 5.386], [3.41, 6.781, 10.45], [2.788, 1.316, 0.828], [13.939, 12.616, 0.53], [6.817, 13.085, 10.946], [10.479, 5.723, 11.124], [3.983, 0.788, 9.851], [10.375, 7.937, 4.792], [11.97, 0.819, 11.254], [4.749, 9.69, 6.358], [6.905, 5.215, 11.208], [10.642, 6.033, 7.745], [8.471, 8.426, 10.833], [1.533, 3.518, 7.452], [1.425, 9.694, 8.955], [0.529, 0.271, 8.639], [6.378, 0.78, 14.047], [5.719, 8.116, 13.18], [9.102, 13.282, 0.991], [6.905, 0.075, 7.497], [1.801, 2.416, 3.897], [8.126, 11.784, 0.015], [13.446, 8.301, 6.271], [13.219, 7.957, 12.979], [1.67, 6.114, 11.309], [10.336, 7.724, 11.487], [4.251, 7.939, 7.41], [2.613, 7.265, 6.465], [13.615, 11.981, 6.402], [4.188, 4.556, 13.407], [7.622, 7.627, 7.232], [4.605, 11.829, 13.1]]}}, "structure_relaxed_by_dft": {"cubic_cell_side_angstrom": 14.23, "positions_angstrom": {"Ge": [[6.979, 7.366, 1.821], [13.487, 7.378, 0.85], [13.712, 3.154, 6.719], [11.982, 4.397, 13.806], [10.708, 1.975, 8.12], [4.93, 11.982, 10.868], [2.572, 13.563, 1.669], [6.478, 12.982, 13.196], [9.146, 10.159, 9.503], [14.021, 14.128, 10.672], [2.877, 2.822, 5.796], [13.161, 14.033, 7.202], [1.252, 7.604, 12.92], [9.864, 7.943, 6.995], [3.041, 8.982, 10.412], [0.914, 7.892, 7.757], [6.007, 0.177, 1.959], [13.292, 2.08, 12.554], [5.024, 1.21, 7.931], [6.999, 9.709, 6.744], [3.505, 2.597, 2.481], [12.766, 6.302, 7.018], [6.03, 5.922, 13.211], [13.951, 11.983, 2.588], [7.824, 2.101, 7.891], [8.487, 8.608, 3.973]], "S": [[11.118, 13.997, 8.031], [2.337, 9.48, 12.473], [0.324, 9.853, 2.98], [3.479, 13.048, 9.514], [7.886, 13.52, 2.846], [1.026, 1.124, 12.098], [1.352, 13.208, 3.515], [6.321, 3.259, 11.588], [5.919, 3.281, 7.988], [13.475, 4.284, 12.149], [1.618, 12.296, 0.071], [11.995, 12.571, 3.531], [10.784, 9.675, 8.071], [1.462, 7.024, 0.84], [11.981, 11.484, 5.274], [7.477, 11.14, 8.393], [5.04, 9.894, 10.049], [13.108, 4.82, 5.373], [12.226, 5.638, 1.43], [7.929, 10.559, 4.908], [5.132, 8.298, 0.96], [12.863, 8.793, 2.497], [7.309, 5.454, 0.753], [8.786, 8.716, 1.777], [3.906, 4.797, 2.186], [12.495, 3.22, 8.612], [11.373, 10.85, 11.752], [9.968, 4.726, 12.811], [4.308, 3.532, 11.708], [4.575, 12.701, 2.169], [12.25, 2.266, 0.29], [9.905, 11.866, 10.772], [13.331, 1.308, 5.542], [9.144, 2.209, 9.703], [14.083, 6.216, 8.817], [13.005, 10.807, 10.485], [3.672, 0.779, 6.235], [9.402, 2.555, 6.379], [3.296, 5.466, 4.027], [5.537, 1.948, 3.192], [0.176, 12.018, 11.339], [6.833, 7.093, 4.024], [4.436, 4.437, 5.404], [3.484, 6.787, 10.481], [2.729, 1.401, 0.777], [13.847, 12.604, 0.451], [6.85, 13.109, 10.989], [10.489, 5.696, 11.072], [3.952, 0.782, 9.872], [10.432, 7.983, 4.837], [12.036, 0.761, 11.233], [4.788, 9.695, 6.4], [6.921, 5.213, 11.27], [10.673, 6.043, 7.766], [8.552, 8.469, 10.889], [1.567, 3.561, 7.442], [1.48, 9.687, 8.938], [0.578, 0.273, 8.614], [6.382, 0.791, 14.077], [5.739, 8.152, 13.227], [8.943, 13.118, 1.135], [6.907, 0.082, 7.583], [1.797, 2.435, 3.903], [7.914, 11.68, 0.114], [13.507, 8.28, 6.252], [13.264, 7.916, 12.916], [1.742, 6.1, 11.313], [10.431, 7.706, 11.43], [4.299, 7.996, 7.539], [2.736, 7.156, 6.609], [13.63, 12.005, 6.362], [4.188, 4.588, 13.478], [7.667, 7.649, 7.275], [4.511, 11.92, 13.066]]}}, "run_times": ["melt and quench on a learned NEP in LAMMPS, and an anneal on PET-MAD-S 1.6, 6 runs (100 atoms): 730 to 1,422 s each on 4 vCPUs (AMD EPYC, Intel Xeon).", "r²SCAN+rVV10 relaxation in VASP, 6 runs (100 atoms): 271 to 525 s each on 16 vCPUs (AMD EPYC, Intel Xeon).", "r²SCAN response to a field in VASP, 4 runs (100 atoms): 1,043 to 2,487 s each on 16 vCPUs (AMD EPYC, Intel Xeon).", "r²SCAN+rVV10 force constants in VASP, 4 runs (100 atoms): 510 to 823 s each on 16 vCPUs (Intel Xeon).", "r²SCAN+rVV10 elastic constants in VASP, 5 runs (100 atoms): 798 to 1,276 s each on 16 vCPUs (AMD EPYC, Intel Xeon).", "HSE06 levels in VASP, 4 runs (100 atoms): 153 to 191 s each on 16 vCPUs (AMD EPYC, Intel Xeon).", "r²SCAN optical spectrum in VASP, 4 runs (100 atoms): 481 to 1,083 s each on 16 vCPUs (AMD EPYC, Intel Xeon).", "r²SCAN+rVV10 elastic constants in VASP, with no result: 1,301 s on 16 vCPUs (AMD EPYC)."]}